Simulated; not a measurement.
{"formula": "SrYbCd2Bi4", "space_group": "I4mm", "property": "orbital make-up of the electronic states", "method": {"name": "r²SCAN+rVV10, with Löwdin's projections of the states", "program": "our DFT code", "known_error": "In our tests on 61 crystals, our DFT code and VASP agreed within 0.05 eV on a centre and 1 point on a share nine times in ten, but another choice of orbitals often changes a share by 10 to 60% of itself, and typically moves a centre by 0.1 eV, or by 0.3 for an early metal's d and 0.7 for a metal's p."}, "notes": ["Our DFT code projects the states on free atoms' orbitals, made orthogonal by Löwdin's method, and our own script averages over energy, so counts and shares are approximate.", "A shell's centre is the mean energy of the middle 80% of its filled states, over all its element's atoms, and its marks are the means around their 10% and 90% points. Its count includes its share of the bonds, so a formally empty shell has one too.", "In our tests against measurement (in arXiv:1505.05245 and arXiv:2007.11150), r²SCAN put the d states of Zn and Cd 1.6 to 3.2 eV too high.", "Energies are from the Fermi level, and states are counted down to −12 eV, or −17 for Yb 5d, Cd 4d, Bi 6s and Bi 6p. A shell may have gaps between its marks, so its centre is a mean and needn't be a level. Weight in a distant band can pull a mark far out, and the centre too.", "Densities of states are of both spins, and are converged to about 5%, except beside narrow peaks and in dips. Those at the Fermi level are averaged over about 0.1 eV, so beside a steep edge they take in its tail.", "The rest of the states lies in shells that aren't named, such as most elements' outer s, or in no orbital, as between the atoms. Most metals' empty p shells aren't projected on, so their neighbours' counts and shares take in part of that weight.", "The empty d shell of Sr is projected on for the shares, and not for the counts.", "The d shells of Sr and Yb are wide enough to take in part of the neighbours' states, so their weight in the filled states and at the Fermi level can be too high.", "These states are calculated without spin–orbit coupling, which would split Bi 6p and Yb 4f.", "The remaining notes are on the crystal's structure and ground state.", "r²SCAN binds trivalent Yb too weakly, by about 0.6 eV for each Yb atom beyond its usual error, and divalent YbCl₂ by 0.4, in our tests against measurement."], "caution": "The crystal's structure or ground state is in some doubt; see the notes after the results.", "values": {"filled_shells": {"Yb 5d": {"electrons_per_atom": 1.9, "centre_eV": null, "lower_mark_eV": null, "upper_mark_eV": -0.7}, "Yb 4f": {"electrons_per_atom": 13.8, "centre_eV": -0.26, "lower_mark_eV": -0.3, "upper_mark_eV": -0.2}, "Cd 4d": {"electrons_per_atom": 10.0, "centre_eV": -9.52, "lower_mark_eV": -9.9, "upper_mark_eV": -9.3}, "Bi 6s": {"electrons_per_atom": 1.8, "centre_eV": -11.02, "lower_mark_eV": -12.1, "upper_mark_eV": -7.0}, "Bi 6p": {"electrons_per_atom": 3.8, "centre_eV": -2.54, "lower_mark_eV": -5.3, "upper_mark_eV": -0.8}}, "states_at_the_fermi_level_per_eV_per_atom": 0.32, "mean_states_per_eV_per_atom_in_ranges_from_the_fermi_level": {"−1.5 to 0 eV": 1.57, "−0.3 to 0 eV": 5.48, "0 to 0.3 eV": 0.2, "0 to 1.5 eV": 0.35}, "shares_at_the_fermi_level_percent": {"Yb 4f": 55, "Bi 6p": 31, "Yb 5d": 5, "Sr 4d": 4, "Bi 6s": 2, "the rest": 3}, "states_at_the_fermi_level_per_eV_per_atom_of_its_element": {"Sr 4d": 0.097, "Yb 5d": 0.13, "Yb 4f": 1.4, "Cd 4d": 0.003, "Bi 6s": 0.015, "Bi 6p": 0.19}}, "structure": {"cell": {"a": 4.579, "c": 22.386}, "sites": [["Sr", "2a", 0, 0, 0], ["Yb", "2a", 0, 0, 0.228], ["Cd", "4b", 0, 0.5, 0.3587], ["Bi", "2a", 0, 0, 0.4481], ["Bi", "2a", 0, 0, 0.7677], ["Bi", "4b", 0, 0.5, 0.1195]], "relaxed_in": "r²SCAN+rVV10", "starting_structure": "a calculated one from the Open Quantum Materials Database"}, "ground_state": {"method": "r²SCAN+rVV10", "program": "our DFT code", "energy_above_hull_meV_per_atom": 5, "magnetic_order": "none"}, "notes_on_the_results": {"notes": ["Part of Yb 5d lies far down, among the s bands, which pull its lower mark down to −11.5 eV, and can pull its centre too, which comes out at −4.33 eV, so neither is given as a value.", "Within 1.5 eV of the Fermi level the density of states, per eV and atom and averaged over about 0.1 eV, is highest (8.35) at −0.25 eV. It stays above half of that from −0.38 to −0.18 eV. Within 1.5 eV of the Fermi level it is lowest (0.14) at +0.40 eV.", "The remaining notes are on the crystal's structure and ground state.", "r²SCAN puts ytterbium's filled 4f states too high, which often closes a gap. In that functional the crystal's electrons nearly fill whole bands, so the real one may well be a semiconductor.", "Spin–orbit coupling takes the ground state's density of states at the Fermi level from 0.32 to 0.57 per eV per atom. So large a change may come from a sharp peak, and is then unreliable."]}, "run_times": {"this_property": ["Our DFT code, r²SCAN+rVV10 single point with density of states, 2 runs (8 atoms, 8×8×8 k-mesh, 15×15×15 k-mesh for the density of states): 76 s to 2.0 min each on 16 vCPUs (Intel Xeon).", "Of these, the runs added for the analysis of the shells (methods run: r²SCAN+rVV10) used 20 vCPU-minutes.", "Of these, the runs added for the analysis of the Fermi level (methods run: r²SCAN+rVV10) used 32 vCPU-minutes.", "A calculation may also rest on runs that weren't added for it."]}}